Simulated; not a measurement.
{"formula": "CdGeN2", "space_group": "I-42d", "property": "point defect", "of": {"defect": "In on Cd's site"}, "method": {"name": "HSE06 supercell at one k-point, with the atoms held where r²SCAN left them after a search in PBEsol, and corrected for its size", "program": "VASP 6.6.1, with our DFT code for the band gap and the permittivities, and pydefect 0.10.1 for the correction"}, "notes": ["Charges from +1 to −1 were calculated, in a supercell of 64 atoms whose images lie 9.8 Å apart. There, at one mean-value k-point, away from Γ, VASP relaxed nine defect structures with PBEsol, and then, with r²SCAN, the best at each charge that the defect held. A relaxation stops, often at its first step in the second functional, once it is predicted to gain under 4 meV more in the first or 8 meV in the second, and that gain is counted. One that runs out of steps may have up to 50 meV left. The size correction (after Kumagai and Oba) uses a static permittivity of 11.3 to 12.5 by axis.", "Only the nearest neighbours are listed, so longer bonds may be left out.", "A shallow level's depth isn't the hybrid's own, since the model takes its mass and permittivity from the study in r²SCAN.", "The remaining notes are on the crystal's structure and ground state.", "The gap in r²SCAN is typically 20 to 30% too narrow, by our tests."], "caution": "Some of these results are doubtful; see the notes after them.", "structure": {"cell": {"a": 4.92, "c": 8.624}, "sites": [["Cd", "4a", 0, 0, 0], ["Ge", "4b", 0, 0, 0.5], ["N", "8d", 0.3186, 0.25, 0.125]], "relaxed_in": "r²SCAN", "starting_structure": "a calculated one from the Materials Project"}, "values": {"host_band_gap_eV": 2.02, "stable_charges": [1, 0], "transition_levels": [{"charges": "+1/0", "above_valence_band_eV": 2.01, "below_conduction_band_eV": 0.02, "kind": "shallow donor"}]}, "ground_state": {"method": "r²SCAN", "program": "our DFT code", "energy_above_hull_meV_per_atom": 10, "magnetic_order": "none"}, "notes_on_the_results": {"notes": ["VASP then ran HSE06 on two of the defect's structures and on the perfect cell, with the atoms held. Those are the states that were stable in r²SCAN or might become so, and the hybrid hasn't tested any other charge. The valence-band top is the perfect cell's highest level, moved by r²SCAN's step from its k-point to the true top, and the gap of 2.0 eV is HSE06's by our DFT code.", "As the Fermi level rises through the gap, the defect's charge goes from +1 to 0. (+1/0) is shallow: no deeper state of its electron was found, and a hydrogen-like model with a calculated band mass of 0.16 free-electron masses binds it by roughly 0.016 eV. No negative state was found to be stable in the gap.", "Counting from the valence-band top, the study from r²SCAN's energies, in the same gap, has (+1/0) shallow, about 0.016 eV from the conduction-band bottom by a hydrogen-like model.", "At a charge of +1, it has 4 N at 2.17 Å, where Cd had 4 N at 2.27 Å.", "In HSE06 some of the charge is in a band at a charge of 0, so that state is left out.", "At a charge of −1 the extra electrons spread widely from each of the search's usual starting structures that settled in PBEsol, whose conduction band lies too low. So three distorted starting structures were relaxed again at a k-point where that band lies 1.02 eV higher. None gave a settled structure with those electrons localised in the gap. A DX centre isn't ruled out.", "These further numbers aren't settled. A state at a charge of 0 isn't counted, since some of the charge is in a band. If it is counted, then by HSE06's own states, at +1 and 0, (+1/0) lies 0.77 eV inside the conduction band. The energy of so spread an electron depends on the cell. At its one k-point, the perfect crystal's lowest empty level lies 1.16 eV above the conduction-band bottom, and the electron gains up to 0.16 eV by exchange with itself.", "The remaining notes are on the crystal's structure and ground state.", "The crystal lies 10 meV per atom above another structure of this formula, one from the Materials Project in space group Pna2_1."], "on_the_method": {"known_error": "Twenty donors' levels were 0.13 eV from measured ones on average, but the eight deeper than 0.1 eV were 0.3 off and the worst 1.2."}}, "run_times": {"this_property": ["Our DFT code, r²SCAN single point (8 atoms, 5×5×5 k-mesh): 8 s on 4 vCPUs (AMD EPYC).", "Our DFT code, HSE06 single point with band energies (8 atoms, 128 k-points, bands at 1 k-point): 18 s on 16 vCPUs (AMD EPYC).", "Our DFT code, r²SCAN single point with band energies (8 atoms, 6×6×6 k-mesh, bands at 4 k-points): 10 s on 4 vCPUs (AMD EPYC).", "Our DFT code, r²SCAN DFPT Γ-point phonons, permittivity and Born charges with their ground state (8 atoms, 200 k-points, 600-point k-mesh for the density and further k-points of its own for the field's response): 42 s on 16 vCPUs (AMD EPYC).", "pydefect, finite-size charge corrections, 9 runs: 1 to 2 s each on 4 vCPUs, summing to 16 s.", "Its runs, timed or not, include those on the perfect crystal, and the semilocal search for the defect's structures."]}}